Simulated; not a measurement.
{"formula": "NbFe2", "space_group": "P6_3/mmc", "property": "relaxed structure and ground state", "method": {"name": "HSEsol", "program": "dft", "in_general": "The crystal is relaxed with density functional theory in a plane-wave PAW code, using HSEsol, a hybrid of PBEsol with a quarter of exact exchange at short range, with spin. DFT starts from a learned potential's guess (PET-MAD or PET-OMat) where that lies near the starting structure, and from the starting structure too where the guess goes far. A few collinear magnetic orders are tried wherever a moment survives, and the relaxation keeps the starting symmetry unless such an order lowers it. All this is at 0 K, for perfectly ordered crystals, without zero-point energy, spin–orbit coupling, a Hubbard U or long-range dispersion forces. Here r²SCAN relaxes each crystal first and searches its magnetic orders. HSEsol then relaxes it again on a coarser k-mesh, and its energy is corrected to the usual mesh by the change that r²SCAN shows between the two. In HSE06, where we tested it, that leaves an error of about 2 meV per atom in an insulator, and up to 20 in a metal. Where both functionals give a crystal no moments and a gap of over 0.15 eV, and r²SCAN shows that the coarser mesh displaces its structure, that is corrected in the same way.", "caveats": ["In a magnetic alloy or element, HSEsol has several states of the d orbitals, and one of lower symmetry may lie below this one. In our tests in HSE06 one did in four of eight such metals, by 0.04 to 0.21 eV per atom. Opposed spins can themselves lower the symmetry and reach such a state, so the difference between the two orders may be off by as much.", "HSEsol keeps HSE06's screening length, which HSE06's authors chose partly by its agreement with 13 solids' measured band gaps."]}, "notes": ["In a magnetic alloy or element, HSEsol has several states of the d orbitals, and one of lower symmetry may lie below this one. In our tests in HSE06 one did in four of eight such metals, by 0.04 to 0.21 eV per atom. Opposed spins can themselves lower the symmetry and reach such a state, so the difference between the two orders may be off by as much.", "HSEsol began from r²SCAN's result, and ran on a coarser k-mesh. Its energy is corrected to the usual mesh by the change that r²SCAN shows between the two, which in a metal leaves it uncertain by 5 to 20 meV per atom."], "values": {"volume_Å3_per_atom": 13.86, "density_g_per_cm3": 8.17, "formation_energy_eV_per_atom": 0.038, "band_gap_eV": 0.0, "magnetic_order": "ferrimagnetic", "net_spin_moment_μB_per_formula_unit": 4.94, "largest_atomic_spin_moment_μB": 3.01}, "structure": {"cell": {"a": 4.904, "c": 7.987}, "sites": [["Nb", "4f", "1/3", "2/3", 0.0567], ["Fe", "2a", 0, 0, 0], ["Fe", "6h", 0.8318, 0.6636, 0.25]], "relaxed_in": "HSEsol", "starting_structure": "a calculated one from the Materials Project", "before_relaxation": {"space_group": "P6_3/mmc", "cell": {"a": 4.777, "c": 8.078}, "sites": [["Nb", "4f", "1/3", "2/3", 0.0669], ["Fe", "2a", 0, 0, 0], ["Fe", "6h", 0.8297, 0.6594, 0.25]]}}, "notes_on_the_results": {"notes": ["Relaxed NbFe₂: space group P6_3/mmc, 12 atoms in the primitive cell, 13.86 Å³ per atom, 8.17 g/cm³", "Neighbours: Nb has 12 Fe (3 at 2.82, 3 at 2.87 and 6 at 2.90 Å) and 4 Nb (3 at 2.97 and 1 at 3.09 Å). Fe1 has 6 Fe at 2.46 Å and 6 Nb at 2.87 Å [icosahedron]. Fe2 has 6 Fe (2 at 2.43, 2 at 2.46 and 2 at 2.47 Å) and 6 Nb (2 at 2.82 and 4 at 2.90 Å) [icosahedron].", "Formation energy: 0.038 eV per atom, from bcc Nb (space group Im-3m) and ferromagnetic bcc Fe (space group Im-3m).", "Magnetism: ferrimagnetic, with a net moment of 4.94 μB per formula unit (μ₀M = 1.383 T). The moments within atomic spheres, whose radii are about 0.4 of each atom's shortest bond and so grow with it, are Nb −0.51, Fe1 2.99, Fe2 3.01 μB. r²SCAN searched the magnetic orders from ten collinear starts, and its best whose large Fe spins aren't parallel was then relaxed in HSEsol too. In HSEsol that lies 43 meV per Fe above the ferrimagnet that is given here, give or take 30 on these k-meshes. In r²SCAN itself, the best order with opposed spins lies 25 meV per Fe above parallel spins.", "r²SCAN had relaxed the crystal to 13.72 Å³ per atom.", "Band gap (HSEsol): none, so it is a metal."]}, "run_times": {"this_calculation": ["r²SCAN single point, 9 runs: from 7 s (12 atoms, 245 k-points, light settings) to 30 s (12 atoms, 245 k-points, spin-polarised, light settings) on 4 vCPUs, summing to 2.3 min.", "r²SCAN single point, 9 runs (spin-polarised): from 9 s (12 atoms, 700 k-points) to 46 s (24 atoms, 280 k-points) on 16 vCPUs, summing to 3.4 min.", "r²SCAN relaxation, 3 runs (spin-polarised): from 15 s (12 atoms, 320 k-points, 6 steps) to 74 s (24 atoms, 128 k-points, 7 steps) on 16 vCPUs, summing to 2.0 min.", "HSEsol single point, 2 runs (12 atoms, 108 k-points, spin-polarised): 1.7 to 1.9 min each on 16 vCPUs (AMD EPYC).", "HSEsol single point, 2 runs (24 atoms, 54 k-points, spin-polarised): 10 to 29 min each on 32 vCPUs.", "HSEsol relaxation (12 atoms, 108 k-points, spin-polarised, 5 steps): 10 min on 16 vCPUs (Intel Xeon).", "HSEsol relaxation (24 atoms, 54 k-points, spin-polarised, 6 steps): 2.2 h on 32 vCPUs (Intel Xeon).", "HSEsol relaxation, with its SCF unconverged (24 atoms, 54 k-points, spin-polarised): 7.3 min on 32 vCPUs (Intel Xeon).", "Together these used 102 vCPU-hours."]}}